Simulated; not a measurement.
{"molecule": "HfCp(OMe)", "what": "The cross section and rate for the ionisation of (cyclopentadienyl)(methoxo)hafnium by electrons, with its polarisability, in the gas", "formula": "C6H8HfO", "ligands": {"Cp": "cyclopentadienyl", "OMe": "methoxo"}, "about": "Each species is calculated as one molecule in vacuum, in its lowest form found. Molecules are chosen to fill series, and some have never been made.", "series": ["The ions of MCp(OMe), in the gas", "The ions of Hf(OMe)X, in the gas", "The ions of HfCpX, in the gas", "The ions of HfCpₙ(OMe), in the gas", "The ions of HfCp₂₋ₙ(OMe)ₙ, in the gas", "The ions of HfCp(OMe)ₙ, in the gas"], "method": {"structure": "The lowest form found of the neutral, a singlet, from starts that the learned potential OrbMol-v2 proposed. It was relaxed in ωB97X-D3(BJ), in PySCF.", "cross_section": "The binary-encounter-Bethe (BEB) model of Kim and Rudd (Phys. Rev. A 50, 3954), a formula with no fitted constant, on the binding and kinetic energies of Hartree–Fock orbitals from PySCF 2.15.1. Those are in def2-TZVP. The level with the largest share (95%) of the orbital that ωB97X-D3(BJ)'s ion lacks is moved to ωB97M-V's vertical ionisation energy, as is any that lies above that, and the others keep Hartree–Fock's energies, which are often too deep. The rates depend strongly on those levels, so they're rougher than the peak. It's the total over all the ions that a collision gives, but leaves out excitation followed by autoionisation. Orbitals of like energies are listed together. Atoms beyond Ne have that basis uncontracted, and SBKJC core potentials, after Huo and Kim (Chem. Phys. Lett. 319, 576). Ionisation from those cores is left out.", "on_G₀W₀'s_levels": "The same sum, on ωB97X-D3(BJ)'s orbitals in that basis, with their binding energies from PySCF's G₀W₀ (density-fitted, by analytic continuation), and with no level moved. Each estimates a band of the photoelectron spectrum, without spin–orbit coupling, though beyond about 20 eV a real band often breaks up into satellites. Levels that DFT puts deeper than 40 eV only keep DFT's energies, and are marked so. A level's make-up is Löwdin's, in the free atoms' orbitals. Each spin has levels of its own, which only roughly stand for the ion's multiplets.", "dipole_and_polarisability": "ωB97M-V without its VV10 term, in PySCF, with all electrons in x2c-TZVPPall and diffuse functions. The polarisability is the electronic part alone, from the dipole in small static fields."}, "checks_against_measurements": ["On 1 measured peak cross section of a transition metal's compound, BEB on Hartree–Fock's levels is off by 0.30 Å² (2.0%), but that is too few to judge. BEB on G₀W₀'s levels is off by 9.7%.", "The rates, and the cross sections away from the peak, aren't checked.", "On 23 measured first photoelectron bands of transition metals' compounds (mostly closed shells), G₀W₀ is off by a mean of 0.25 eV (2.6%) and at most 0.7 eV, which passes the limit of 5% that was set beforehand. Their deeper levels aren't checked.", "On 16 measured polarisabilities (of hydrides, halides, three metallocenes and OsO4), ωB97M-V is off by a mean of 0.31 Å³ (3.6%), which passes the limit of 6% that was set beforehand, as do its trends. It had no case like this one, so this counts as unchecked."], "doubts": ["Some of these results are doubtful; see the notes after them."], "vertical_ionisation_energy_eV": {"ωB97M-V": 6.29, "PBE0-D3(BJ)": 6.18, "r²SCAN-D4": 6.37, "B2GP-PLYP-D3(BJ)": 6.1, "CCSD(T)": 6.23}, "Hartree–Fock_orbitals_[binding_eV,kinetic_eV,electrons]": [[6.4, 22.0, 2, "moved to the ionisation energy"], [9.2, 29.2, 4], [11.8, 48.8, 4], [14.5, 36.5, 4], [14.6, 30.1, 2], [15.1, 34.2, 4], [16.4, 34.1, 4], [16.7, 48.8, 2], [19.4, 25.9, 2], [20.2, 35.6, 4], [24.3, 43.9, 2], [26.3, 41.3, 4], [32.0, 39.0, 2], [35.1, 70.4, 2], [43.3, 44.3, 2], [44.4, 42.8, 4], [80.5, 33.1, 2], [305.9, 435.9, 12], [558.5, 794.4, 2]], "BEB_cross_section_Å²": {"8 eV": 0.875, "10 eV": 2.07, "12 eV": 3.5, "15 eV": 5.65, "20 eV": 9.64, "30 eV": 15.3, "50 eV": 19.8, "70 eV": 20.6, "100 eV": 19.8, "200 eV": 15.6, "500 eV": 9.14, "1000 eV": 5.54}, "its_peak": {"eV": 70, "Å²": 20.6}, "BEB_rate_coefficient_for_Maxwellian_electrons_m³_per_s": {"kT = 2 eV": {"value": 2.4e-15, "with_the_methods'_highest_and_lowest_ionisation_energies": [2.3e-15, 2.7e-15]}, "kT = 3 eV": {"value": 1.1e-14, "with_the_methods'_highest_and_lowest_ionisation_energies": [1e-14, 1.2e-14]}, "kT = 5 eV": {"value": 4.4e-14, "with_the_methods'_highest_and_lowest_ionisation_energies": [4.4e-14, 4.7e-14]}, "kT = 10 eV": {"value": 1.7e-13, "with_the_methods'_highest_and_lowest_ionisation_energies": [1.7e-13, 1.8e-13]}}, "on_G₀W₀'s_levels": {"G₀W₀_levels_[binding_eV,kinetic_eV,electrons,make-up]": [[6.0, 20.5, 2, "51% Hf 6s, 45% Hf 5d"], [9.1, 33.0, 4, "84% C 2p"], [10.7, 49.1, 4, "56% O 2p"], [13.3, 36.2, 6, "77% C 2p"], [13.8, 34.9, 4, "72% C 2p, 24% H 1s"], [15.2, 33.1, 4, "47% C 2p, 24% O 2p"], [15.3, 47.3, 2, "43% O 2p, 35% C 2p"], [17.6, 26.3, 2, "56% C 2p, 30% H 1s"], [18.1, 36.5, 4, "49% C 2p, 25% C 2s"], [21.7, 45.9, 2, "36% C 2s, 31% H 1s"], [22.6, 42.1, 4, "54% C 2s, 29% C 2p"], [27.0, 39.6, 2, "62% C 2s, 24% C 2p"], [29.8, 70.9, 2, "62% O 2s"], [40.6, 43.4, 6, "97% Hf 5p", "DFT's"], [72.9, 33.6, 2, "98% Hf 5s", "DFT's"], [280.0, 435.5, 12, "99% C 1s", "DFT's"], [522.5, 793.8, 2, "100% O 1s", "DFT's"]], "BEB_cross_section_Å²": {"8 eV": 1.18, "10 eV": 2.48, "12 eV": 4.14, "15 eV": 6.76, "20 eV": 11.5, "30 eV": 17.8, "50 eV": 22.5, "70 eV": 23.2, "100 eV": 22.2, "200 eV": 17.3, "500 eV": 10.1, "1000 eV": 6.09}, "its_peak": {"eV": 68, "Å²": 23.2}, "BEB_rate_coefficient_for_Maxwellian_electrons_m³_per_s": {"kT = 2 eV": 3e-15, "kT = 3 eV": 1.3e-14, "kT = 5 eV": 5.3e-14, "kT = 10 eV": 2e-13}, "agreement": "Its first level, at 6.01 eV, is 3% below ωB97M-V's vertical ionisation energy without its spin–orbit shift. Its peak is 13% above that on Hartree–Fock's levels, and its rate at kT = 3 eV is 22% above theirs."}, "in_ωB97M-V": {"dipole_moment_D": 0.31, "mean_polarisability_Å³": 19.6}, "atoms_in_ωB97X-D3(BJ)_Å": "Hf 0.000 0.000 0.000; C -0.874 2.270 0.771; C -1.069 2.232 -0.631; C 0.204 2.202 -1.251; C 1.189 2.223 -0.230; C 0.520 2.265 1.021; H -1.660 2.301 1.526; H -2.031 2.227 -1.144; H 0.394 2.179 -2.324; H 2.268 2.227 -0.380; H 0.996 2.301 2.001; C 0.052 -3.298 0.095; O 0.024 -1.903 0.054; H -0.702 -3.721 -0.591; H -0.164 -3.660 1.115; H 1.045 -3.674 -0.205", "notes_on_the_results": {"doubts": ["In ωB97M-V, HfCp(OMe) is a mixture of spins (⟨S²⟩ is 0.26, against 0.00 for a pure singlet), and no energy is corrected for that."]}, "run_times": ["ωB97X-D3(BJ) relaxations of a neutral species, with its vibrations, and its single points in four functionals and with spin–orbit coupling, and its ions at that structure, its Hartree–Fock orbitals and its dipole in small fields, in PySCF (16 atoms): 2,590 s on 8 vCPUs (AMD EPYC).", "ωB97X-D3(BJ) single points of a neutral and its cation, with the neutral's Hartree–Fock orbitals and G0W0 levels, in PySCF (16 atoms): 254 s on 8 vCPUs (AMD EPYC)."]}